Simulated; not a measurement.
{"formula": "Sr2ScSb2", "space_group": "Ibam", "property": "a calculation that gave no result", "of": {"calculation": "magnetocrystalline anisotropy", "settings": {"functional": "r2SCAN", "self-consistent": false}}, "method": {"name": "magnetocrystalline anisotropy, for the crystal as relaxed in r²SCAN+rVV10", "program": "dft"}, "notes": ["The remaining notes are on the crystal's structure and ground state.", "r²SCAN+rVV10 can choose the wrong magnetic order, or give one to a crystal that really has none."], "caution": "The crystal's structure or ground state is in some doubt; see the notes after the results.", "structure": {"cell": {"a": 7.57, "b": 13.658, "c": 6.709}, "sites": [["Sr", "8j", 0.173, 0.3545, 0], ["Sc", "4a", 0, 0, 0.25], ["Sb", "8j", 0.2336, 0.1137, 0]], "relaxed_in": "r²SCAN+rVV10", "starting_structure": "a calculated one from the Alexandria database"}, "ground_state": {"method": "r²SCAN+rVV10", "program": "dft", "energy_above_hull_meV_per_atom": 74, "magnetic_order": "antiferromagnetic"}, "notes_on_the_results": {"notes": ["The anisotropy is not settled, since the spins' response to spin–orbit coupling could not be solved in second variation. Self-consistent runs, which don't need that response, weren't made.", "The remaining notes are on the crystal's structure and ground state.", "Calculated moments can open a gap as narrow as this crystal's in one that is really a metal, as r²SCAN's do in TaSe₂, though a real gap may also be wider."]}, "run_times": {"this_calculation": ["r²SCAN single point with force-theorem magnetic anisotropy, stopped by an error (20 atoms, 24 k-points, spin-polarised): 75 s on 16 vCPUs (AMD EPYC).", "r²SCAN single point (20 atoms, 24 k-points, spin-polarised): 94 s on 4 vCPUs (Intel Xeon).", "pymatgen, Ewald sums of magnetic dipoles: 1 s on 4 vCPUs (AMD EPYC).", "Together these used 26 vCPU-minutes."]}}